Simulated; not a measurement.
{"material": "amorphous SiO₂/largely crystalline HfO₂ with an oxide layer of 75% V and 25% La", "family": "dipole layers between amorphous silica and largely crystalline hafnia", "design": {"dopant": "La", "codopant": "V", "share": 75}, "added_cations_1e14_per_cm2": {"La": 1.81, "V": 5.44}, "method": "Learned potentials made this structure. NEP89 quenched the two films, and PET-MAD relaxed them, and then, with every mass set to 25 u, melted the middle of the stack at 5000 K, held it at 3200 K for 4.5 ps, cooled it to 1400 K in 9 ps and then to 100 K, and relaxed it. r²SCAN at 500 eV (PAW, Γ point, dipole correction) then relaxed it for up to 12 steps, towards 0.12 eV/Å. Atoms tagged 0 stayed where the potentials put them, and those tagged 2 moved as one body. The undoped stacks' and crystalline oxides' values were calculated beforehand in the DFT code, with the same PAW files. A threshold shift is the vacuum step of a blank, which is the same stack with a layer of HfO₂, less this stack's.", "check_against_measurements": "This method missed its check: for six elements, differences between mean shifts were 0.32 V off, where 0.25 was allowed and predicting no change gives 0.44. That supports a large change's direction, and not its size. The other quantities are unchecked. No measured shift was compared for V.", "limits": "There is no silicon channel, gate metal or fixed charge, and the layer was put at the interface by hand. The potentials have no explicit long-range electrostatics. PET-MAD's energies favour large dipoles more than r²SCAN's do, so it probably exaggerates differences between layers. The slab's free faces can set its gap. The melt's height is fixed by an assumed volume for each oxide, which the added thickness mostly repeats.", "note": "This is one small glass. Its step scatters from glass to glass by 0.6 to 1.2 V, depending on the layer, so only the mean of many is a prediction. A state's shares are as the DFT code divides it among the atoms, and another division would give other shares.", "zero_of_the_shifts": "The blank only adds HfO₂ to HfO₂, which should shift nothing, yet its vacuum step lies 0.26 ± 0.05 V from that of the stack with no layer, for an unknown cause. So the zero of these shifts is unsure by about that much, and those from the blank were mostly more negative than the measured ones.", "threshold_shift_of_all_cells_V": {"mean": -0.343, "standard_error": 0.073, "cells": 127, "mean_from_the_stack_with_no_layer": -0.077}, "r2SCAN": {"vacuum_step_hafnia_less_silica_eV": -2.393, "slab_gap_eV": 0.986, "highest_filled_state_shares": {"O": 0.95, "Si": 0.04, "Hf": 0.0, "V": 0.0, "La": 0.01}, "lowest_empty_state_shares": {"O": 0.26, "Si": 0.0, "Hf": 0.03, "V": 0.71, "La": 0.0}, "threshold_shift_V": 0.892, "largest_force_left_eV_per_angstrom": 0.099, "dopants": {"La": {"effective_coordination_number": 4.87, "oxygen_bond_angstrom": 2.351, "share_of_its_oxygens_on_Si": 0.8, "share_of_its_oxygens_on_Hf": 0.1}, "V": {"effective_coordination_number": 3.83, "oxygen_bond_angstrom": 1.726, "share_of_its_oxygens_on_Si": 0.22, "share_of_its_oxygens_on_Hf": 0.7}}, "Si_O_Si_bridges": 41, "oxygens_on_one_Si": 14, "O_O_bonds": 0}, "structure_from_the_learned_potentials": {"cell_angstrom": [10.5, 10.5, 30.0], "elements": "O Si O O O O Si O O O Si O O O Si O O Si O Si O Si O O O Si O Si Si O Si Si O O O O Si O O O O O Si O O O O O Si Si Si Si O O O O O O O O Si O O Si Si Si O O Si O Si O O Hf O Hf Hf Hf Hf O Hf O Hf Hf O O Hf O Hf O Hf O Hf O O Hf O O O Hf O Hf O O O O O O O O O O Hf O O O O O O O O O O O Hf Hf Hf O Hf O O Hf O O O O Hf O Hf O Hf O O O O V La O O O La O O V O V O O O O O V O V V O O O O O", "tags": "01010000100110100100010101110100001000111101111011010101101111101001001111221122122112121211222211111221222112212122211112221221111212111222212111111111111111111111111111", "positions_angstrom": [[2.121, 7.28, 5.221], [6.318, 8.574, 9.943], [10.264, 1.556, 7.956], [9.658, 4.261, 19.102], [2.691, 8.242, 7.711], [8.355, 8.876, 6.776], [4.831, 10.38, 6.105], [0.05, 10.174, 5.995], [5.008, 3.372, 13.05], [6.27, 8.581, 8.344], [0.687, 0.964, 6.732], [2.432, 9.252, 11.226], [9.403, 3.471, 9.149], [10.127, 7.461, 5.592], [1.292, 8.1, 11.238], [0.096, 8.623, 8.008], [5.405, 4.219, 6.371], [5.977, 5.554, 10.055], [1.073, 3.748, 7.561], [0.381, 2.865, 8.715], [3.674, 9.359, 5.526], [8.593, 3.82, 10.526], [3.021, 3.514, 5.698], [7.743, 9.136, 10.488], [0.8, 4.905, 5.237], [6.433, 4.401, 16.728], [8.331, 7.4, 12.397], [2.07, 5.746, 13.123], [0.868, 6.426, 5.805], [3.692, 5.814, 13.259], [1.425, 3.586, 5.986], [3.498, 0.993, 8.328], [4.831, 1.484, 5.631], [4.603, 10.494, 7.697], [8.093, 9.794, 15.355], [6.742, 6.724, 6.614], [9.913, 8.779, 6.546], [4.023, 2.496, 7.93], [3.332, 0.794, 9.895], [0.947, 7.135, 20.655], [8.588, 5.274, 13.949], [6.297, 5.658, 12.815], [6.857, 8.356, 6.858], [6.124, 7.1, 10.5], [1.518, 7.162, 12.503], [7.478, 4.944, 10.085], [4.814, 4.894, 10.949], [1.055, 6.288, 7.424], [4.828, 4.879, 12.578], [7.574, 6.413, 13.441], [1.317, 7.613, 8.314], [8.763, 8.782, 11.693], [0.813, 2.128, 5.583], [10.304, 8.735, 11.225], [2.126, 0.716, 7.475], [7.87, 2.79, 11.499], [1.928, 4.572, 11.992], [6.137, 9.443, 5.862], [9.141, 1.534, 14.391], [1.454, 7.26, 9.861], [3.724, 10.155, 10.963], [1.227, 5.514, 14.445], [5.912, 4.716, 15.307], [5.452, 5.758, 6.984], [8.189, 0.239, 14.074], [3.242, 7.932, 6.193], [4.287, 6.706, 6.378], [5.07, 9.43, 10.504], [4.372, 2.923, 6.386], [5.309, 5.519, 8.591], [0.803, 3.56, 11.505], [9.906, 4.364, 11.412], [9.956, 9.36, 18.889], [7.779, 5.267, 19.111], [2.522, 3.324, 22.758], [4.272, 4.738, 23.244], [4.372, 5.728, 19.435], [9.25, 3.03, 20.679], [4.271, 9.985, 23.257], [6.026, 5.85, 22.963], [5.858, 8.427, 20.614], [9.52, 3.32, 22.762], [0.771, 4.735, 23.244], [2.507, 8.367, 20.684], [10.064, 1.36, 19.872], [2.521, 0.598, 22.961], [9.604, 8.367, 20.64], [4.27, 8.611, 24.729], [3.986, 0.589, 19.416], [7.768, 3.362, 24.716], [2.388, 0.83, 16.243], [7.486, 3.156, 19.175], [9.522, 2.069, 24.346], [2.521, 8.572, 22.774], [4.268, 3.366, 24.714], [0.773, 9.984, 23.257], [2.062, 1.51, 19.921], [9.148, 6.682, 19.698], [7.818, 1.744, 21.38], [0.614, 5.595, 19.307], [3.95, 1.18, 14.921], [7.774, 4.736, 23.247], [0.771, 6.17, 24.774], [7.737, 9.132, 20.941], [4.272, 0.927, 24.774], [6.019, 3.326, 22.76], [6.019, 8.573, 22.774], [3.02, 7.18, 18.639], [7.707, 4.5, 21.15], [0.772, 0.926, 24.775], [0.774, 3.364, 24.714], [6.024, 1.097, 19.21], [2.522, 7.317, 24.353], [4.385, 4.51, 21.04], [7.777, 6.17, 24.777], [9.521, 0.593, 22.966], [6.024, 0.598, 22.963], [0.76, 9.706, 21.087], [8.471, 0.696, 17.573], [5.138, 9.326, 14.387], [0.746, 4.109, 21.098], [9.523, 5.848, 22.959], [9.52, 8.569, 22.772], [4.272, 6.171, 24.773], [6.292, 2.686, 20.737], [7.77, 9.983, 23.259], [6.022, 2.074, 24.344], [4.934, 9.183, 18.784], [2.646, 3.296, 20.695], [5.56, 4.713, 18.126], [4.883, 7.58, 16.749], [2.522, 2.074, 24.343], [4.267, 9.774, 21.142], [2.52, 5.85, 22.958], [2.551, 4.668, 19.228], [0.602, 6.109, 17.502], [6.43, 8.634, 15.887], [7.772, 0.924, 24.779], [9.523, 7.316, 24.353], [0.772, 8.611, 24.729], [6.024, 7.319, 24.355], [4.165, 7.203, 20.902], [7.767, 8.61, 24.73], [4.316, 2.033, 20.781], [7.211, 7.319, 14.733], [6.869, 1.3, 17.644], [10.0, 6.254, 15.637], [6.074, 0.121, 16.757], [8.692, 9.994, 12.768], [7.841, 8.34, 17.443], [7.175, 3.339, 13.677], [6.686, 0.891, 13.816], [4.106, 0.413, 12.355], [0.776, 0.371, 19.301], [0.841, 0.67, 17.642], [4.942, 0.397, 13.852], [1.161, 0.19, 14.397], [2.885, 9.349, 16.533], [1.225, 2.45, 15.439], [6.718, 2.732, 16.654], [1.233, 2.837, 10.09], [3.748, 8.428, 17.67], [3.556, 1.427, 17.666], [0.451, 1.657, 14.181], [9.123, 9.431, 17.268], [2.434, 9.658, 19.134], [6.297, 6.694, 19.662], [0.734, 2.324, 12.606], [7.85, 5.183, 17.097], [10.24, 8.762, 16.294]]}, "structure_after_r2SCAN": {"cell_angstrom": [10.5, 10.5, 30.0], "elements": "O Si O O O O Si O O O Si O O O Si O O Si O Si O Si O O O Si O Si Si O Si Si O O O O Si O O O O O Si O O O O O Si Si Si Si O O O O O O O O Si O O Si Si Si O O Si O Si O O Hf O Hf Hf Hf Hf O Hf O Hf Hf O O Hf O Hf O Hf O Hf O O Hf O O O Hf O Hf O O O O O O O O O O Hf O O O O O O O O O O O Hf Hf Hf O Hf O O Hf O O O O Hf O Hf O Hf O O O O V La O O O La O O V O V O O O O O V O V V O O O O O", "tags": "01010000100110100100010101110100001000111101111011010101101111101001001111221122122112121211222211111221222112212122211112221221111212111222212111111111111111111111111111", "positions_angstrom": [[2.121, 7.28, 5.221], [6.391, 8.575, 9.946], [10.264, 1.556, 7.956], [9.662, 4.04, 19.336], [2.691, 8.242, 7.711], [8.355, 8.876, 6.776], [4.831, 10.38, 6.105], [0.05, 10.174, 5.995], [5.19, 3.325, 13.15], [6.27, 8.581, 8.344], [0.687, 0.964, 6.732], [2.61, 9.197, 11.23], [9.426, 3.478, 9.182], [10.127, 7.461, 5.592], [1.418, 8.101, 11.255], [0.096, 8.623, 8.008], [5.405, 4.219, 6.371], [6.043, 5.566, 10.029], [1.073, 3.748, 7.561], [0.381, 2.865, 8.715], [3.674, 9.359, 5.526], [8.683, 3.933, 10.558], [3.021, 3.514, 5.698], [7.878, 9.024, 10.462], [0.8, 4.905, 5.237], [6.436, 4.297, 16.9], [8.515, 7.31, 12.377], [2.292, 5.736, 13.098], [0.868, 6.426, 5.805], [3.91, 5.799, 13.215], [1.425, 3.586, 5.986], [3.498, 0.993, 8.328], [4.831, 1.484, 5.631], [4.603, 10.494, 7.697], [8.134, 9.815, 15.453], [6.742, 6.724, 6.614], [9.913, 8.779, 6.546], [4.023, 2.496, 7.93], [3.385, 0.787, 9.908], [0.985, 6.925, 20.804], [8.775, 5.348, 14.134], [6.526, 5.555, 12.858], [6.857, 8.356, 6.858], [6.09, 7.113, 10.514], [1.68, 7.134, 12.501], [7.58, 5.043, 10.049], [4.998, 4.798, 10.979], [1.055, 6.288, 7.424], [5.038, 4.807, 12.598], [7.746, 6.408, 13.481], [1.317, 7.613, 8.314], [8.875, 8.734, 11.706], [0.813, 2.128, 5.583], [10.449, 8.791, 11.347], [2.126, 0.716, 7.475], [7.988, 2.961, 11.614], [2.073, 4.558, 11.99], [6.137, 9.443, 5.862], [9.279, 1.444, 14.393], [1.464, 7.271, 9.868], [3.848, 10.186, 10.989], [1.536, 5.521, 14.486], [6.022, 4.652, 15.447], [5.452, 5.758, 6.984], [8.248, 0.197, 14.126], [3.242, 7.932, 6.193], [4.287, 6.706, 6.378], [5.252, 9.54, 10.571], [4.372, 2.923, 6.386], [5.309, 5.519, 8.591], [0.899, 3.586, 11.508], [10.044, 4.465, 11.394], [9.98, 9.174, 19.069], [7.804, 5.063, 19.333], [2.536, 3.033, 22.986], [4.286, 4.448, 23.471], [4.365, 5.505, 19.629], [9.274, 2.785, 20.901], [4.286, 9.695, 23.485], [6.04, 5.56, 23.191], [5.869, 8.19, 20.832], [9.535, 3.03, 22.99], [0.786, 4.445, 23.471], [2.522, 8.175, 20.897], [10.098, 1.139, 20.07], [2.536, 0.308, 23.189], [9.632, 8.167, 20.836], [4.285, 8.321, 24.957], [4.0, 0.393, 19.6], [7.782, 3.072, 24.944], [2.477, 0.745, 16.391], [7.442, 2.967, 19.361], [9.537, 1.779, 24.573], [2.535, 8.282, 23.001], [4.282, 3.076, 24.942], [0.787, 9.693, 23.485], [2.083, 1.299, 20.114], [9.168, 6.483, 19.916], [7.831, 1.499, 21.564], [0.613, 5.38, 19.481], [4.016, 1.181, 15.064], [7.788, 4.445, 23.475], [0.786, 5.88, 25.002], [7.752, 8.888, 21.179], [4.286, 0.636, 25.002], [6.033, 3.035, 22.987], [6.034, 8.283, 23.002], [3.132, 6.99, 18.717], [7.731, 4.237, 21.381], [0.787, 0.635, 25.003], [0.789, 3.074, 24.942], [6.026, 0.916, 19.393], [2.536, 7.026, 24.581], [4.403, 4.268, 21.249], [7.792, 5.879, 25.005], [9.536, 0.302, 23.194], [6.038, 0.308, 23.191], [0.778, 9.471, 21.319], [8.503, 0.583, 17.778], [5.223, 9.405, 14.456], [0.754, 3.862, 21.336], [9.537, 5.558, 23.187], [9.534, 8.279, 23.0], [4.286, 5.881, 25.001], [6.3, 2.451, 20.946], [7.785, 9.693, 23.487], [6.036, 1.783, 24.572], [4.977, 8.985, 18.998], [2.65, 3.069, 20.918], [5.478, 4.558, 18.245], [5.01, 7.53, 16.833], [2.537, 1.784, 24.571], [4.279, 9.543, 21.356], [2.535, 5.56, 23.186], [2.541, 4.472, 19.468], [0.59, 5.934, 17.684], [6.514, 8.614, 15.922], [7.786, 0.634, 25.007], [9.538, 7.026, 24.581], [0.786, 8.321, 24.957], [6.038, 7.028, 24.582], [4.15, 6.98, 21.086], [7.781, 8.32, 24.958], [4.316, 1.797, 21.001], [7.245, 7.381, 14.669], [6.887, 1.201, 17.837], [10.345, 6.306, 15.656], [6.097, 0.024, 16.947], [8.653, 9.897, 12.819], [7.903, 8.262, 17.499], [7.367, 3.347, 13.824], [6.771, 0.925, 13.895], [4.155, 0.435, 12.425], [0.811, 0.163, 19.454], [0.895, 0.525, 17.816], [5.006, 0.47, 13.922], [1.32, 0.14, 14.377], [2.968, 9.264, 16.712], [1.268, 2.324, 15.579], [6.726, 2.622, 16.835], [1.251, 2.823, 10.094], [3.854, 8.27, 17.8], [3.563, 1.299, 17.872], [0.588, 1.6, 14.215], [9.173, 9.367, 17.433], [2.436, 9.458, 19.332], [6.305, 6.449, 19.92], [0.817, 2.402, 12.682], [7.834, 5.042, 17.355], [10.32, 8.778, 16.426]]}, "run_times": ["melt and quench of 2 cells with the learned potential PET-MAD, 64 runs (170 atoms): 3,049 to 9,246 s each on 4 vCPUs (AMD EPYC).", "r²SCAN relaxation, 128 runs (170 atoms): 120 to 1,245 s each on 16 vCPUs (AMD EPYC, Intel Xeon).", "HSE06 single point, 4 runs (170 atoms): 857 to 1,393 s each on 16 vCPUs (AMD EPYC, Intel Xeon)."]}